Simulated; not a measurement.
{"formula": "K4TcO5", "space_group": "I4", "property": "magnetic ground state among collinear orders", "method": {"name": "r²SCAN", "program": "dft", "known_error": "On insulators without a U in our tests, it told rightly whether a magnet has a net moment or is an antiferromagnet in 124 of 135, missed measured ordered moments by 0.4 μB on average, and gave an order to 9 of 22 that really have none. Its competing phases and elements may have used any of our builds. Put on one zero, their energies agreed within 0.13 meV per atom in nine of ten, but about one magnetic run in fifty ended in another state."}, "notes": ["The moments are spins alone, and a site's is that within a sphere whose radius is about 0.4 of its atom's shortest bond. That holds only a third to three quarters of a 4d or 5d ion's spin.", "A label such as O2 counts that element's sites, in the structure's order."], "caution": "Some of these results are doubtful; see the notes after them.", "structure": {"cell": {"a": 7.933, "c": 5.564}, "sites": [["K", "8c", 0.0975, 0.301, 0], ["Tc", "2a", 0, 0, 0.4458], ["O", "2a", 0, 0, 0.1309], ["O", "8c", 0.0729, 0.2193, 0.5327]], "relaxed_in": "r²SCAN", "starting_structure": "a calculated one from the Alexandria database"}, "values": {"magnetic_order": "ferromagnetic", "kind_of_order_is_decided_in_this_method": true, "net_moment_μB_per_formula_unit": 1.0, "magnetisation_T": 0.067, "site_moments_μB": {"Tc": 0.45, "O2": 0.05}, "list_of_orders": [{"order": "parallel spins", "energy_meV_per_magnetic_atom": 0}, {"order": "spins opposed in all of the Tc–Tc pairs at 5.56 Å and half at 6.26 Å", "energy_meV_per_magnetic_atom": 1.2}, {"order": "spins opposed in none of the Tc–Tc pairs at 5.56 Å and half at 6.26 Å", "energy_meV_per_magnetic_atom": 1.5}, {"order": "spins opposed in none of the Tc–Tc pairs at 5.56 Å and all at 6.26 Å", "energy_meV_per_magnetic_atom": 2.0}]}, "ground_state": {"method": "r²SCAN", "program": "dft", "energy_above_hull_meV_per_atom": 0}, "notes_on_the_results": {"notes": ["By their coarse meshes of k-points, the list's energies can be several meV off.", "This is the lowest state found from five collinear starts. The list's distances and energies, per Tc, are from rougher runs with fewer k-points, on the structure relaxed from parallel spins. With the full k-points, and relaxed only where that promised a gain, the best other state lies 1.2 meV per Tc higher. The list leaves out the state without moments, which lies at +343.", "Without a U, the gap in r²SCAN of a compound with moments on an open d shell can be several times too narrow."]}}